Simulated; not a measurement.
{"title": "On α-PdCl₂(110), one Pd atom takes 2 I in exchange for the surface's halide", "sort": "ligand exchange", "process": "A model of a step in thermal atomic layer etching. Materials and reagents are varied systematically, so this pair needn't be a known or workable etch.", "surface": "α-PdCl₂(110). The reacting atom is one of the top Pd atoms, chosen for its low coordination. It starts with 4 Cl as neighbours, of which no Cl is terminal.", "notation": "Each energy is that of its equation's right side less the left, so it's negative where energy is released. What isn't in square brackets is a gas.", "series": [{"series": "On chlorides, heavier halides and chlorinated surfaces, a metal atom takes 2 I in exchange for the surface's halide", "what_changes": "the surface", "here": "α-PdCl₂(110)"}, {"series": "On α-PdCl₂(110), one Pd atom takes 2 of an anionic ligand in exchange for the surface's halide", "what_changes": "the ligand", "here": "I"}, {"series": "On α-PdCl₂(110), one Pd atom takes one I after another", "what_changes": "their number", "here": 2}, {"series": "On chlorides, heavier halides and chlorinated surfaces, a metal atom takes as many I as its valence", "what_changes": "the surface", "here": "α-PdCl₂(110)"}], "method": {"slab": "The slab was cut from the crystal, at r²SCAN+rVV10's lattice, as a stoichiometric and nonpolar one whose ending the learned potential PET-MAD chose. Both its sides were relaxed in r²SCAN+rVV10 before its lowest atoms were held. For this record DFT relaxed all but the 20 held atoms of the slab's 72 (Pd₂₄Cl₄₈), in a periodic cell of 13.30 by 13.30 Å at 61° (1.55 nm²) that is 30 Å high.", "dft": "Plane-wave PAW DFT in our DFT code, with a cutoff of 570 eV (around which the plane waves fade out), a 2×2 mesh of k-points shifted from Γ by 0.5 and 0.5 of a step, Gaussian smearing of 0.02 eV and a dipole correction. Each gas is one molecule in a box, at the same cutoff. Structures were converged on r²SCAN+rVV10's own forces, to 0.03 eV/Å unless a doubt says otherwise, by our optimiser, in which a learned potential only chooses the next point. Each energy is then a single point with a search for lower electronic states, magnetic ones included. The values in HSE06-D3(BJ), rev-vdW-DF2 and RPBE are such single points on r²SCAN+rVV10's structures, and not those methods' own minima or saddles. RPBE has no dispersion term, so can put a state that dispersion binds, as it does a large adsorbed molecule, far too high.", "search": "Each changed surface was searched with the potential PET-MAD-S 1.6, learned from r²SCAN without spin, with D3(BJ) added, in 144 to 624 relaxations from random starts, short hot dynamics, ligands placed anew and hops of anions. Only forms in which every ligand is whole and bonded to the reacting atom, and no other metal atom has moved by over 1.6 Å, were counted. Those counts include a deeper search, from new starts and with more moves of anions, for the surface with 2 I on its Pd atom and 2 Cl fewer and the surface without its Pd atom and 2 Cl. The vacancy was also searched without the limit on moves. Molecules' shapes and spins were searched with the learned potential OrbMol-v2. DFT relaxed the lowest one or few of each, and its own lowest is given. A lower form may exist.", "crystal": "The bulk crystal is PdCl₂ in the space group Pnnm, relaxed in r²SCAN+rVV10, with a 6×2×6 mesh of k-points."}, "known_errors": ["This sort missed our check against the temperatures at which chlorosilanes and TiCl₄ begin to etch fluoride powders, which tests only an order. Over 17 cases, the energy of an atom's whole removal from one flat face in r²SCAN+rVV10 put 28 of 38 like pairs (74%) in the measured order, where the mark was 75% and chance gives 50%. Those cases rest on seven slabs, and no other ligand or sort of surface was tested.", "A search with twice the effort and another seed led DFT to a form of one of the changed surfaces over 0.1 eV lower in 11 of 46 repeated cases (by up to 1.33 eV). Those repeats were made without any deeper search. On halides, slabs with 1.5 to 2.1 times the atoms changed 12 cases' energies by 0.076 eV on average (2.1% of their mean size), and by at most 0.22. VASP, on the same structures and where it found the same total moments, changed 26 cases' energies by 0.035 eV on average (1.3% of their mean size), and by at most 0.18. A finer k-mesh changed 24 cases' energies by 0.007 eV on average (0.2% of their mean size), and by at most 0.08.", "With two or more ligands on the atom, one search alone can miss a far lower form. ", "Molecules and crystals passed our check of the changes between like cases, against measured or tabulated enthalpies, which include the vibrations that these energies lack. r²SCAN+rVV10's mean errors, with their shares of the enthalpies' mean size, were 0.17 eV (5%) for 19 sublimations of halides, 0.10 eV (9%) for 13 gaseous dimers and adducts, 0.31 eV (33%) for 9 gas reactions that each exchange two to four F for Cl (half of it from InF₃ alone) and 0.33 eV (35%) for 4 reactions that form gaseous acetylacetonates. In the first two groups its values mostly lie above the enthalpies. On r²SCAN+rVV10's structures the four shares were 4, 8, 50 and 52% in HSE06-D3(BJ); 11, 10, 39 and 46% in rev-vdW-DF2; 43, 42, 41 and 53% in RPBE; 4, 5, 35 and 24% in ωB97M-V.", "Energies are electronic ones, extrapolated to no smearing, with no zero-point, thermal or entropy terms and no spin–orbit coupling. They hold for this slab and coverage, and the slab's size wasn't varied for this case.", "These are differences between minima. No barrier was calculated, nor any decomposition of the ligands, and each gas is the one written molecule, though some would condense or form larger ones."], "values": [{"quantity": "energy to take up the last ligand from its acid", "definition": "[the surface with 1 I on its Pd atom and 1 Cl fewer] + HI → [the surface with 2 I on its Pd atom and 2 Cl fewer] + HCl", "eV": {"r²SCAN+rVV10": -0.68, "HSE06-D3(BJ)": -0.83, "rev-vdW-DF2": -0.69, "RPBE": -0.67}, "agreement": "The 3 methods with dispersion agree on the sign, and span 0.15 eV, or 22% of r²SCAN+rVV10's value. RPBE, without dispersion, has the same sign as r²SCAN+rVV10."}, {"quantity": "energy for the atom to leave with its ligands", "definition": "[the surface with 2 I on its Pd atom and 2 Cl fewer] → [the surface without its Pd atom and 2 Cl] + PdI₂", "eV": {"r²SCAN+rVV10": 5.27, "HSE06-D3(BJ)": 5.73, "rev-vdW-DF2": 4.61, "RPBE": 2.33}, "agreement": "The 3 methods with dispersion agree on the sign, and span 1.12 eV, or 21% of r²SCAN+rVV10's value. RPBE, without dispersion, has the same sign as r²SCAN+rVV10."}, {"quantity": "energy for the atom to leave as its plain halide", "definition": "[the starting surface] → [the surface without its Pd atom and 2 Cl] + PdCl₂", "eV": {"r²SCAN+rVV10": 5.25, "HSE06-D3(BJ)": 5.58, "rev-vdW-DF2": 4.62, "RPBE": 2.37}, "agreement": "The 3 methods with dispersion agree on the sign, and span 0.96 eV, or 18% of r²SCAN+rVV10's value. RPBE, without dispersion, has the same sign as r²SCAN+rVV10."}, {"quantity": "energy of the whole removal from this site", "definition": "[the starting surface] + 2 HI → [the surface without its Pd atom and 2 Cl] + PdI₂ + 2 HCl", "eV": {"r²SCAN+rVV10": 4.0, "HSE06-D3(BJ)": 4.16, "rev-vdW-DF2": 3.33, "RPBE": 1.1}, "agreement": "The 3 methods with dispersion agree on the sign, and span 0.83 eV, or 21% of r²SCAN+rVV10's value. RPBE, without dispersion, has the same sign as r²SCAN+rVV10."}, {"quantity": "energy of the vacancy's healing", "definition": "[the surface without its Pd atom and 2 Cl] → [the surface without its Pd atom and 2 Cl, with its other metal atoms free to change sites]", "eV": {"r²SCAN+rVV10": -1.26, "HSE06-D3(BJ)": -1.17, "rev-vdW-DF2": -1.23, "RPBE": -1.37}, "agreement": "The 3 methods with dispersion agree on the sign, and span 0.09 eV, or 7% of r²SCAN+rVV10's value. RPBE, without dispersion, has the same sign as r²SCAN+rVV10."}, {"quantity": "energy of the whole removal from the bulk crystal", "definition": "[one Pd atom's share of the bulk crystal] + 2 HI → PdI₂ + 2 HCl", "eV": {"r²SCAN+rVV10": 1.71, "HSE06-D3(BJ)": 1.62, "rev-vdW-DF2": 1.4, "RPBE": 0.2}, "agreement": "The 3 methods with dispersion agree on the sign, and span 0.31 eV, or 18% of r²SCAN+rVV10's value. RPBE, without dispersion, has the same sign as r²SCAN+rVV10."}], "notes": ["For PdI₂, a form whose total moment is 2 μB larger lies only 0.05 eV higher in r²SCAN+rVV10. The other methods didn't calculate it.", "For PdCl₂, a form whose total moment is 2 μB smaller lies only 0.21 eV higher in r²SCAN+rVV10. The other methods didn't calculate it.", "The energies of leaving and removal are to the vacancy at the atom's own site. Adding the energy of healing gives them once its neighbours have moved."], "states": {"about": "All of these are r²SCAN+rVV10's, unless a key names another method. An atom's number is its place in the cell, and a bonded neighbour is any atom within about 1.3 times the sum of the covalent radii. Atoms' moments are Hirshfeld's. A slab's gap and edges are those of the whole thin slab at its k-points, surface states and underside included, so they aren't the material's own. Those points omit Γ, so they can overstate even the slab's gap, and serve only to compare states. Where a molecule has no bound empty level, its LUMO is a state of its box. The dipole is the whole cell's, and is positive where its positive end is on top. Numbers differ from state to state. Positions are those of the reacting atom, its ligands and their bonded neighbours, or of the atoms around a vacancy, with the vacuum along +z.", "each": [{"state": "the starting surface", "formula": "Pd₂₄Cl₄₈", "bonded_neighbours_Å": {"Pd15": "Cl58 2.31, Cl59 2.31, Cl60 2.31, Cl69 2.31"}, "bonds_that_tie_it_to_the_surface_Å": {"Pd15": [2.31, 2.31, 2.31, 2.31]}, "bader_charges_e": {"Pd15": 0.69}, "gap_eV": {"r²SCAN+rVV10": 1.17, "HSE06-D3(BJ)": 2.55}, "band_edges_from_the_vacuum_eV": {"r²SCAN+rVV10": {"highest_filled": -6.67, "lowest_empty": -5.5}, "HSE06-D3(BJ)": {"highest_filled": -7.51, "lowest_empty": -4.96}}, "dipole_e_Å": 0.0, "positions_Å": "Pd15 13.48 4.01 14.07; Cl58 12.97 1.76 14.23; Cl59 11.26 4.66 14.22; Cl60 13.98 6.27 14.00; Cl69 15.70 3.36 14.00"}, {"state": "the surface with 1 I on its Pd atom and 1 Cl fewer", "formula": "Pd₂₄ICl₄₇", "bonded_neighbours_Å": {"Pd15": "Cl58 2.31, Cl68 2.32, Cl59 2.35, I72 2.56"}, "bonds_that_tie_it_to_the_surface_Å": {"Pd15": [2.31, 2.32, 2.35]}, "ligands'_bonds_to_metal_atoms_Å": ["I: I72–Pd15 2.56, I72–Pd22 2.56"], "rise_from_its_starting_place_Å": 0.1, "bader_charges_e": {"Pd15": 0.55, "I72": 0.07}, "gap_eV": {"r²SCAN+rVV10": 1.1, "HSE06-D3(BJ)": 2.35}, "dipole_e_Å": 0.04}, {"state": "the surface with 2 I on its Pd atom and 2 Cl fewer", "formula": "Pd₂₄I₂Cl₄₆", "other_starts_relaxed_by_dft_lie_higher_by_eV": [0.13], "bonded_neighbours_Å": {"Pd15": "Cl57 2.34, Cl58 2.34, I72 2.56, I71 2.57"}, "bonds_that_tie_it_to_the_surface_Å": {"Pd15": [2.34, 2.34]}, "ligands'_bonds_to_metal_atoms_Å": ["I: I71–Pd15 2.57, I71–Pd22 2.57", "I: I72–Pd15 2.56, I72–Pd22 2.56"], "rise_from_its_starting_place_Å": 0.24, "bader_charges_e": {"Pd15": 0.4, "I71": 0.01, "I72": 0.05, "sum over the ligands": 0.06}, "gap_eV": {"r²SCAN+rVV10": 1.03, "HSE06-D3(BJ)": 2.24}, "band_edges_from_the_vacuum_eV": {"r²SCAN+rVV10": {"highest_filled": -6.44, "lowest_empty": -5.42}, "HSE06-D3(BJ)": {"highest_filled": -7.11, "lowest_empty": -4.88}}, "dipole_e_Å": 0.08, "positions_Å": "Pd15 13.40 4.12 14.31; Pd22 15.25 0.98 14.31; Cl57 11.15 4.72 14.04; Cl58 13.92 6.35 13.81; I71 15.85 3.45 14.67; I72 12.84 1.68 14.85"}, {"state": "HI", "formula": "HI", "bonded_neighbours_Å": {"H1": "I2 1.61"}, "bader_charges_e": {"H1": -0.06, "I2": 0.06}}, {"state": "HCl", "formula": "HCl", "bonded_neighbours_Å": {"H1": "Cl2 1.28"}, "bader_charges_e": {"H1": 0.29, "Cl2": -0.29}}, {"state": "the surface without its Pd atom and 2 Cl", "formula": "Pd₂₃Cl₄₆", "other_starts_relaxed_by_dft_lie_higher_by_eV": [0.06, 0.14, 0.23, 0.41], "bonded_neighbours_Å": {"Cl57": "Pd16 2.24", "Cl66": "Pd21 2.24", "Pd16": "Cl57 2.24, Cl60 2.31, Cl59 2.38, Cl41 2.42", "Pd21": "Cl66 2.24, Cl65 2.31, Cl62 2.38, Cl40 2.42"}, "gap_eV": {"r²SCAN+rVV10": 0.56, "HSE06-D3(BJ)": 1.68}, "dipole_e_Å": -0.51, "positions_Å": "Pd16 12.09 7.14 13.87; Pd21 15.55 1.28 13.87; Cl57 14.22 6.67 14.40; Cl66 16.16 3.37 14.40"}, {"state": "PdI₂", "formula": "PdI₂", "other_starts_relaxed_by_dft_lie_higher_by_eV": [0.05], "bonded_neighbours_Å": {"Pd1": "I3 2.46, I2 2.46"}, "bader_charges_e": {"Pd1": 0.17, "I2": -0.08, "I3": -0.08}, "homo_lumo_gap_eV": {"r²SCAN+rVV10": 0.99, "HSE06-D3(BJ)": 1.91}, "positions_Å": "Pd1 8.30 8.72 6.89; I2 7.70 9.58 9.11; I3 7.72 6.42 7.52"}, {"state": "PdCl₂", "formula": "PdCl₂", "other_starts_relaxed_by_dft_lie_higher_by_eV": [0.21], "bonded_neighbours_Å": {"Pd1": "Cl2 2.18, Cl3 2.18"}, "bader_charges_e": {"Pd1": 0.68, "Cl3": -0.34}, "moments_muB": {"molecule": 2.0, "Pd1": 1.11, "Cl2": 0.44, "Cl3": 0.44}}, {"state": "the surface without its Pd atom and 2 Cl, with its other metal atoms free to change sites", "formula": "Pd₂₃Cl₄₆", "other_starts_relaxed_by_dft_lie_higher_by_eV": [0.2], "bonded_neighbours_Å": {"Pd7": "Cl54 2.34, Cl42 2.34, Cl66 2.35, Cl57 2.35", "Cl66": "Pd21 2.31, Pd7 2.35", "Cl57": "Pd16 2.31, Pd7 2.35", "Pd21": "Cl66 2.31, Cl40 2.32, Cl62 2.32, Cl65 2.35", "Pd16": "Cl57 2.31, Cl41 2.32, Cl59 2.32, Cl60 2.35"}, "gap_eV": {"r²SCAN+rVV10": 1.15, "HSE06-D3(BJ)": 2.52}, "dipole_e_Å": -0.06}]}, "run_times": ["r²SCAN+rVV10 relaxation in our DFT code, with the learned potential PET-MAD choosing the steps, 11 runs (69 to 72 atoms): 73 to 233 s each on 16 vCPUs (AMD EPYC, Intel Xeon).", "r²SCAN+rVV10 single point in our DFT code, with a search for lower electronic states, 11 runs (69 to 72 atoms): 281 to 885 s each on 16 vCPUs (AMD EPYC, Intel Xeon, Intel Xeon 6975P-C).", "search for low forms with the learned potential PET-MAD and D3(BJ), 7 runs (69 to 72 atoms): 975 to 2,567 s each on 16 vCPUs (AMD EPYC, Intel Xeon).", "search for low forms with the learned potential PET-MAD and D3(BJ) (72 atoms): 935 s on 32 vCPUs (AMD EPYC).", "rev-vdW-DF2 single point in our DFT code, with a search for lower electronic states, 5 runs (69 to 72 atoms): 170 to 566 s each on 16 vCPUs (AMD EPYC, Intel Xeon).", "RPBE single point in our DFT code, with a search for lower electronic states, 5 runs (69 to 72 atoms): 154 to 461 s each on 16 vCPUs (AMD EPYC, Intel Xeon).", "HSE06-D3(BJ) single point in our DFT code, with a search for lower electronic states, 2 runs (69 to 72 atoms): 30 to 31 s each on one H200.", "HSE06-D3(BJ) single point in our DFT code, with a search for lower electronic states, 3 runs (69 to 72 atoms): 35 to 82 s each on one H100.", "search for a molecule's low forms with the learned potential OrbMol-v2, 4 runs (2 to 3 atoms): 9 to 14 s each on 8 vCPUs (AMD EPYC, Intel Xeon).", "r²SCAN+rVV10 relaxation of a molecule in our DFT code, with the learned potential OrbMol-v2 choosing the steps, 6 runs (2 to 3 atoms): 12 to 96 s each on 16 vCPUs (AMD EPYC, Intel Xeon).", "r²SCAN+rVV10 single point of a molecule in our DFT code, with a search for lower electronic states, 5 runs (2 to 3 atoms): 37 to 174 s each on 8 vCPUs (AMD EPYC, Intel Xeon).", "rev-vdW-DF2 single point of a molecule in our DFT code, with a search for lower electronic states, 4 runs (2 to 3 atoms): 21 to 51 s each on 8 vCPUs (AMD EPYC, Intel Xeon).", "RPBE single point of a molecule in our DFT code, with a search for lower electronic states, 4 runs (2 to 3 atoms): 9 to 41 s each on 8 vCPUs (AMD EPYC, Intel Xeon).", "HSE06-D3(BJ) single point of a molecule in our DFT code, with a search for lower electronic states, 2 runs (2 atoms): 17 to 23 s each on 8 vCPUs (AMD EPYC).", "ωB97M-V single point of a molecule in our DFT code, with a search for lower electronic states, 2 runs (2 atoms): 60 to 90 s each on 8 vCPUs (AMD EPYC).", "r²SCAN+rVV10 single point of a molecule in our DFT code, with a search for lower electronic states (3 atoms): 73 s on 16 vCPUs (AMD EPYC).", "HSE06-D3(BJ) single point of a molecule in our DFT code, with a search for lower electronic states (3 atoms): 10 s on one H100.", "ωB97M-V single point of a molecule in our DFT code, with a search for lower electronic states (3 atoms): 15 s on one H100.", "HSE06-D3(BJ) single point of a molecule in our DFT code, with a search for lower electronic states (3 atoms): 18 s on one H200.", "ωB97M-V single point of a molecule in our DFT code, with a search for lower electronic states (3 atoms): 37 s on one H200.", "r²SCAN+rVV10 single point of the bulk crystal in our DFT code, with a search for lower electronic states (6 atoms): 10 s on 16 vCPUs (AMD EPYC).", "rev-vdW-DF2 single point of the bulk crystal in our DFT code, with a search for lower electronic states (6 atoms): 7 s on 16 vCPUs (AMD EPYC).", "RPBE single point of the bulk crystal in our DFT code, with a search for lower electronic states (6 atoms): 5 s on 16 vCPUs (AMD EPYC).", "HSE06-D3(BJ) single point of the bulk crystal in our DFT code, with a search for lower electronic states (6 atoms): 12 s on one H200."]}